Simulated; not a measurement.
{"formula": "Ho3Os4Si13", "space_group": "Pm-3n", "property": "Bader charges", "method": {"name": "r²SCAN, with Bader's analysis of the density", "program": "our DFT code", "known_error": "In our tests on ten compounds of lanthanides with 4f in the core, our DFT code's charge on the lanthanide was 0.03 to 0.08 e higher than VASP's, and no other element's differed by more."}, "notes": ["Sites are numbered by element in the order of the structure's list, and are given only where an element's atoms differ by 0.05 e or more.", "A Bader charge is not an oxidation state: in a salt it's usually smaller, and in an alloy it also counts how the atoms share the space.", "Our own script averages the atoms' charges, and gives any maximum of the density on a bond between two like atoms of a non-metal or metalloid to those atoms.", "Electrons between the atoms, as in an electride, count as an atom's unless the density has a maximum there.", "The values leave out spin–orbit coupling.", "The remaining notes are on the crystal's structure and ground state.", "Ho is calculated as trivalent, with its 4f electrons held in the core, so their moment and levels are left out. Its PAW file is pslibrary's, regenerated with an added f projector that was set by agreement with VASP.", "The ground state's values with spin–orbit coupling are our DFT code's without it, plus the changes that VASP finds in r²SCAN, since our DFT code can't add it with our PAW files that hold 4f electrons in the core."], "values": {"mean_charges_e": {"Ho": 1.7, "Os": -1.84, "Si": 0.17}, "charges_of_unlike_sites_e": {"Si1": -0.35, "Si2": 0.22}, "mean_basin_volumes_Å3": {"Ho": 15.4, "Os": 22.1, "Si": 15.5}}, "structure": {"cell": {"a": 8.76}, "sites": [["Ho", "6c", 0.25, 0, 0.5], ["Os", "8e", 0.25, 0.25, 0.25], ["Si", "2a", 0, 0, 0], ["Si", "24k", 0, 0.138, 0.2785]], "relaxed_in": "r²SCAN", "starting_structure": "a calculated one from the Materials Project"}, "ground_state": {"method": "r²SCAN", "program": "our DFT code", "energy_above_hull_meV_per_atom": 125, "magnetic_order_without_4f_moments": "none"}, "run_times": {"this_property": ["Our DFT code, r²SCAN single point with Bader charges (40 atoms, 128 k-points): 41 s on 16 vCPUs (AMD EPYC)."]}}